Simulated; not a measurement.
{"formula": "Sr2Mg2GeSi", "space_group": "P-6m2", "property": "orbital make-up of the electronic states", "method": {"name": "r²SCAN, with Löwdin's projections of the states", "program": "our DFT code", "known_error": "In our tests on 61 crystals, our DFT code and VASP agreed within 0.05 eV on a centre and 1 point on a share nine times in ten, but another choice of orbitals often changes a share by 10 to 60% of itself, and typically moves a centre by 0.1 eV, or by 0.3 for an early metal's d and 0.7 for a metal's p."}, "notes": ["Our DFT code projects the states on free atoms' orbitals, made orthogonal by Löwdin's method, and our own script averages over energy, so counts and shares are approximate.", "A shell's centre is the mean energy of the middle 80% of its filled states, over all its element's atoms, and its marks are the means around their 10% and 90% points. Its count includes its share of the bonds, so a formally empty shell has one too.", "Energies are from the valence-band top, and states are counted down to −17 eV. A shell may have gaps between its marks, so its centre is a mean and needn't be a level. Weight in a distant band can pull a mark far out, and the centre too.", "The shares of the highest filled and the lowest empty state are means over any states that are degenerate with them. Those within 0.3 eV can differ, since a flatter band nearby can outweigh that state.", "The rest of the states lies in shells that aren't named, such as most elements' outer s, or in no orbital, as between the atoms. Most metals' empty p shells aren't projected on, so their neighbours' counts and shares take in part of that weight.", "The empty d shell of Sr is projected on for the shares, and not for the counts.", "The d shell of Sr is wide enough to take in part of the neighbours' states, so its weight in the filled states can be too high."], "caution": "The crystal's structure or ground state is in some doubt; see the notes after the results.", "values": {"filled_shells": {"Ge 4s": {"electrons_per_atom": 1.7, "centre_eV": -8.15, "lower_mark_eV": -8.6, "upper_mark_eV": -6.1}, "Ge 4p": {"electrons_per_atom": 4.5, "centre_eV": -1.74, "lower_mark_eV": -3.5, "upper_mark_eV": -0.8}, "Si 3p": {"electrons_per_atom": 4.4, "centre_eV": -1.76, "lower_mark_eV": -3.4, "upper_mark_eV": -0.8}}, "shares_within_0.3_eV_of_the_valence_band_top_percent": {"Ge 4p": 44, "Si 3p": 41, "Sr 4d": 10, "the rest": 5}, "shares_within_0.3_eV_of_the_conduction_band_bottom_percent": {"Sr 4d": 69, "Si 3p": 5, "Ge 4p": 4, "Ge 4s": 1, "the rest": 21}, "shares_of_the_highest_filled_state_percent": {"Si 3p": 47, "Ge 4p": 46, "the rest": 8}, "shares_of_the_lowest_empty_state_percent": {"Sr 4d": 70, "Si 3p": 3, "Ge 4p": 2, "Ge 4s": 1, "the rest": 24}}, "structure": {"cell": {"a": 4.631, "c": 8.719}, "sites": [["Sr", "2g", 0, 0, 0.2492], ["Mg", "1c", "1/3", "2/3", 0], ["Mg", "1f", "2/3", "1/3", 0.5], ["Ge", "1d", "1/3", "2/3", 0.5], ["Si", "1e", "2/3", "1/3", 0]], "relaxed_in": "r²SCAN", "starting_structure": "a calculated one from the Open Quantum Materials Database"}, "ground_state": {"method": "r²SCAN", "program": "our DFT code", "energy_above_hull_meV_per_atom": 74, "magnetic_order": "none"}, "notes_on_the_results": {"notes": ["The remaining notes are on the crystal's structure and ground state.", "Another structure of this formula, one from OQMD in space group P4mm, lies 74 meV per atom below the crystal.", "In r²SCAN, a gap as narrow as this crystal's is often half the real one, or less."]}, "run_times": {"this_property": ["Our DFT code, r²SCAN single point with density of states, 2 runs (6 atoms, 196 k-points, 1,372-point k-mesh for the density of states): 44 to 45 s each on 4 vCPUs (Intel Xeon).", "Of these, the runs added for the analysis of the shells (methods run: r²SCAN) used 2.9 vCPU-minutes.", "Of these, the runs added for the analysis of the band edges (methods run: r²SCAN) used 3.0 vCPU-minutes.", "A calculation may also rest on runs that weren't added for it."]}}